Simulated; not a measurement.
{"formula": "LaPdSbO6", "space_group": "P312", "property": "lattice thermal conductivity", "of": {"temperature_K": 600}, "method": {"name": "the phonons' Boltzmann equation with three-phonon, four-phonon and isotope scattering, and wave-like tunnelling between branches, on forces from r²SCAN", "program": "The DFT code, phono3py 4.13 and FourPhonon 1.3, with our own scripts for the force constants", "known_error": "In our test of r²SCAN near 300 K on 44 crystals that are bonded in three dimensions, it lay typically 13% above single crystals' measured values and 50% above polycrystals', and one in ten was off by a factor of 2."}, "notes": ["The crystal is taken as perfectly ordered, and any mixing of its elements on one kind of site, as in a solid solution, would usually lower the conductivity, and greatly if their masses differ widely.", "The conductivity is a mean over directions, for the perfect lattice as it is at 0 K, whether or not that survives to this temperature.", "The force constants were fitted to the forces in 158 randomly displaced supercells, with Born charges found by perturbation theory with r²SCAN.", "The strongest bonds set the cubic forces' share, which says little of a loosely held atom.", "The carriers' medians are weighted by the heat that each mode carries, and that of the free path needn't be the product of the other two. These medians follow whichever modes still carry the heat, so more scattering can raise them.", "Branches are counted from the lowest at each wavevector.", "The phonons' mesh has 1,331 wavevectors, and a listed mode's share of the heat is that of all its equivalent wavevectors together. The modes nearest Γ also stand for the longer waves that the mesh misses, so their shares, and those of the lowest frequencies, depend on the mesh.", "Tunnelling between branches is in the conductivity, and is left out of the shares of the heat and of the medians.", "Wavevectors q are in the reciprocal axes of the conventional cell.", "The values leave out spin–orbit coupling.", "The remaining notes are on the crystal's structure and ground state.", "In our tests on compounds of Rh, Ir, Pd, Pt or Au with oxygen or a halogen, the gap in r²SCAN was typically 30 to 50% narrower than HSE06's, which may itself be too wide."], "structure": {"cell": {"a": 5.232, "c": 5.237}, "sites": [["La", "1a", 0, 0, 0], ["Pd", "1d", "1/3", "2/3", 0.5], ["Sb", "1f", "2/3", "1/3", 0.5], ["O", "6l", 0.3673, 0.0014, 0.7107]], "relaxed_in": "r²SCAN", "starting_structure": "a calculated one, made by putting other elements into a structure from the Materials Project or the Crystallography Open Database and relaxing it with the learned potential PET-OMat"}, "values": {"conductivity_W_per_m_K": 4.4, "conductivity_by_axis_W_per_m_K": {"a": 4.9, "b": 4.9, "c": 3.5}, "isotopically_pure_conductivity_W_per_m_K": 4.4, "conductivity_in_100_nm_grains_W_per_m_K": 3.5, "conductivity_by_axis_within_one_100_nm_grain_W_per_m_K": {"a": 3.9, "b": 3.9, "c": 2.8}, "frequency_below_which_heat_is_carried_in_100_nm_grains_cm-1": {"50%": 79, "90%": 257}, "percent_of_heat_by_the_lowest_three_branches_in_100_nm_grains": 70, "lattice_thermal_diffusivity_mm2_per_s": 1.6, "isochoric_heat_capacity_MJ_per_m3_K": 2.77, "heat_carriers": {"median_free_path_nm": 14, "median_speed_km_per_s": 2.6, "median_lifetime_ps": 5.7, "percent_of_heat_capacity_that_carries_half_the_heat": 1.9}, "frequency_below_which_heat_is_carried_cm-1": {"50%": 71, "90%": 216}, "percent_of_heat_by_frequency_cm-1": {"0 to 50": 27, "50 to 100": 46, "100 to 150": 9, "150 to 200": 8, "200 to 250": 2, "250 to 300": 4, "over 300": 4}, "percent_of_heat_by_branch": {"1": 23, "2": 26, "3": 27, "4": 3, "5": 1, "6": 5, "7 to 27": 16}, "modes_that_carry_the_most_heat": [{"branch": 3, "at": "q = (1/11, 0, 0)", "equivalent_wavevectors": 6, "frequency_cm-1": 42, "speed_km_per_s": 6.2, "lifetime_ps": 25, "percent_of_heat": 6.5}, {"branch": 3, "at": "q = (1/11, 0, 1/11)", "equivalent_wavevectors": 12, "frequency_cm-1": 52, "speed_km_per_s": 5.8, "lifetime_ps": 9.2, "percent_of_heat": 3.4}, {"branch": 1, "at": "q = (1/11, 0, 1/11)", "equivalent_wavevectors": 12, "frequency_cm-1": 25, "speed_km_per_s": 2.9, "lifetime_ps": 30, "percent_of_heat": 2.9}, {"branch": 3, "at": "q = (0, 0, 1/11)", "equivalent_wavevectors": 2, "frequency_cm-1": 31, "speed_km_per_s": 5.2, "lifetime_ps": 40, "percent_of_heat": 2.2}, {"branch": 2, "at": "q = (1/11, 0, 1/11)", "equivalent_wavevectors": 12, "frequency_cm-1": 26, "speed_km_per_s": 3.3, "lifetime_ps": 17, "percent_of_heat": 2.1}, {"branch": 3, "at": "q = (1/11, 1/11, 0)", "equivalent_wavevectors": 6, "frequency_cm-1": 71, "speed_km_per_s": 5.8, "lifetime_ps": 10, "percent_of_heat": 1.7}, {"branch": 2, "at": "q = (1/11, 0, 0)", "equivalent_wavevectors": 6, "frequency_cm-1": 24, "speed_km_per_s": 3.5, "lifetime_ps": 19, "percent_of_heat": 1.5}, {"branch": 3, "at": "q = (2/11, 0, 1/11)", "equivalent_wavevectors": 12, "frequency_cm-1": 85, "speed_km_per_s": 5.0, "lifetime_ps": 6.9, "percent_of_heat": 1.5}], "heat_capacity_weighted_anharmonic_linewidth_percent_of_frequency": 1.9, "cubic_forces_at_classical_thermal_displacements_percent_of_harmonic": 20, "four_phonon_percent_of_heat_carrying_phonons_scattering": 8, "tunnelling_percent_of_conductivity": 7}, "ground_state": {"method": "r²SCAN", "program": "dft", "energy_above_hull_meV_per_atom": 0, "magnetic_order": "none"}, "notes_on_the_results": {"notes": ["The conductivity would be 9% higher without four-phonon scattering, and 1% higher in the relaxation-time approximation.", "Our own correction for the longest sound waves, which phono3py's mesh samples poorly, gives 8% of the conductivity.", "The grains' walls are taken to scatter every phonon. The conductivity in grains includes 0.29 W/(m K) of tunnelling, which was calculated again with the walls' scattering added to the modes' widths. The values by axis within one grain include tunnelling.", "Tunnelling isn't calculated again for the mean values without four-phonon scattering and with one isotope of each element, but is held at 0.29 W/(m K).", "By the fitted force constants, the lowest optical mode at Γ is 121 cm⁻¹, moving the atoms mostly perpendicular to c, with 69% of its kinetic energy on La and 11% on O; and the lowest mode of the waves that double the cell, at L, is 43 cm⁻¹, moving the atoms mostly perpendicular to c, with 50% of its kinetic energy on La, 21% on Sb, 17% on O and 13% on Pd. A mode can be low because its atoms are heavy, so these shares needn't show which atom is held most loosely.", "A separate calculation of its harmonic spectrum, by frozen waves, found no imaginary mode at its own wavevectors."]}, "run_times": {"this_property": ["Drawing of randomly displaced supercells: 1 s on 4 vCPUs (Intel Xeon).", "r²SCAN single point, 160 runs: from 10 s (27 atoms, 2×2×2 k-mesh) to 40 s (45 atoms, 9 k-points) on 4 vCPUs (AMD EPYC), summing to 56 min.", "r²SCAN single point, 2 runs (45 atoms, 12 k-points): 13 to 15 s each on 16 vCPUs (AMD EPYC).", "r²SCAN DFPT permittivity and Born charges with their ground state (9 atoms, 5×5×5 k-mesh, further k-points of its own for the field's response): 7 s on 16 vCPUs (AMD EPYC).", "phono3py and FourPhonon, phonon Boltzmann transport with three-phonon scattering and randomly sampled four-phonon processes, after a fit of force constants to given forces (9 atoms, 1,331 three-phonon q-points): 3.9 min on 16 vCPUs (Intel Xeon).", "Together these used 5.0 vCPU-hours."]}}